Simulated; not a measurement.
{"formula": "Cs2NaSb", "space_group": "P6_3/mmc", "property": "orbital make-up of the electronic states", "method": {"name": "r²SCAN+rVV10, with Löwdin's projections of the states", "program": "our DFT code", "known_error": "In our tests on 61 crystals, our DFT code and VASP agreed within 0.05 eV on a centre and 1 point on a share nine times in ten, but another choice of orbitals often changes a share by 10 to 60% of itself, and typically moves a centre by 0.1 eV, or by 0.3 for an early metal's d and 0.7 for a metal's p."}, "notes": ["Our DFT code projects the states on free atoms' orbitals, made orthogonal by Löwdin's method, and our own script averages over energy, so counts and shares are approximate.", "A shell's centre is the mean energy of the middle 80% of its filled states, over all its element's atoms, and its marks are the means around their 10% and 90% points. Its count includes its share of the bonds, so a formally empty shell has one too.", "Energies are from the valence-band top, and states are counted down to −17 eV. A shell may have gaps between its marks, so its centre is a mean and needn't be a level. Weight in a distant band can pull a mark far out, and the centre too.", "The shares of the highest filled and the lowest empty state are means over any states that are degenerate with them. Those within 0.3 eV can differ, since a flatter band nearby can outweigh that state.", "The empty d shell of Cs isn't projected on, so the other atoms' shares take in part of that weight.", "These states are calculated without spin–orbit coupling, which would split Cs 5p and Sb 5p.", "The remaining notes are on the crystal's structure and ground state.", "Without spin–orbit coupling, a narrow gap in r²SCAN+rVV10 of a compound of Sb, Te, Hg or Tl can be too wide as well as too narrow.", "With spin–orbit coupling a gap in r²SCAN+rVV10 is usually too narrow, so it needn't be nearer the real one than the gap without."], "caution": "Some of these results are doubtful; see the notes after them.", "values": {"filled_shells": {"Cs 5p": {"electrons_per_atom": 6.0, "centre_eV": -9.57, "lower_mark_eV": -10.0, "upper_mark_eV": -9.1}, "Sb 5s": {"electrons_per_atom": 1.8, "centre_eV": -7.15, "lower_mark_eV": -7.7, "upper_mark_eV": -7.1}, "Sb 5p": {"electrons_per_atom": 4.7, "centre_eV": -0.35, "lower_mark_eV": -0.9, "upper_mark_eV": -0.1}}, "shares_within_0.3_eV_of_the_valence_band_top_percent": {"Sb 5p": 88, "the rest": 12}, "shares_within_0.3_eV_of_the_conduction_band_bottom_percent": {"Sb 5s": 19, "Sb 5p": 10, "the rest": 71}, "shares_of_the_highest_filled_state_percent": {"Sb 5p": 94, "the rest": 6}, "shares_of_the_lowest_empty_state_percent": {"Sb 5s": 22, "the rest": 78}}, "structure": {"cell": {"a": 5.76, "c": 12.361}, "sites": [["Cs", "4f", "1/3", "2/3", 0.5858], ["Na", "2b", 0, 0, 0.25], ["Sb", "2c", "1/3", "2/3", 0.25]], "relaxed_in": "r²SCAN+rVV10", "starting_structure": "a calculated one, made by putting other elements into a structure from the Materials Project or the Crystallography Open Database and relaxing it with the learned potential PET-OMat"}, "ground_state": {"method": "r²SCAN+rVV10", "program": "our DFT code", "energy_above_hull_meV_per_atom": 0, "magnetic_order": "none"}, "notes_on_the_results": {"notes": ["The highest energy at which Cs 5p holds most of the states is −9.05 eV, and the next band begins 1.65 eV above that.", "The rest of the states lies in shells that aren't named, such as most elements' outer s, or in no orbital, as between the atoms. At the conduction-band bottom it is so large that the named shells are a poor description. Most metals' empty p shells aren't projected on, so their neighbours' counts and shares take in part of that weight."]}, "run_times": {"this_property": ["Our DFT code, r²SCAN+rVV10 single point with density of states (8 atoms, 108 k-points, 605-point k-mesh for the density of states): 10 s on 16 vCPUs (Intel Xeon)."]}}